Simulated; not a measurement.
{"formula": "NiRh4Ir4", "space_group": "I4/mmm", "property": "magnetocrystalline anisotropy and orbital moments", "method": {"name": "r²SCAN with spin–orbit coupling, in the projected form, by second variation, summed by tetrahedra", "program": "dft", "known_error": "On 20 ferromagnetic metals in our tests, given their measured structures and orders, it had the measured easy direction for 16 and the anisotropy constant within a factor of two for 10, but another order can reverse its sign. r²SCAN has no unique form for spins that can tilt. On 60 random magnets with small cells, in the DFT code but with smearing, older PAW data and coarser k-meshes, the spin–orbit part in its multicollinear form, which we trust less, differed from the projected form's by a median of 21%, and had the other sign for 6. In the projected form, second variation came within 10% of self-consistent runs for 56 of the 58 of those that had both."}, "notes": ["With so heavy an element, second variation can be a third off a self-consistent result.", "The anisotropy is for 0 K, and includes the dipolar energy. We haven't tested the orbital moments against measurements."], "caution": "The crystal's structure or ground state is in some doubt; see the notes after the results.", "structure": {"cell": {"a": 8.046, "c": 3.786}, "sites": [["Ni", "2a", 0, 0, 0], ["Rh", "8i", 0.3301, 0, 0], ["Ir", "8h", 0.334, 0.334, 0]], "relaxed_in": "r²SCAN", "starting_structure": "a calculated one from the Alexandria database"}, "values": {"anisotropy_constant_MJ_per_m3": -0.93, "anisotropy_energy_meV_per_magnetic_atom": -0.71, "easy_plane_at_right_angles_to": "c", "direction_is_clear_of_the_k_point_error": true, "orbital_moments_μB": {"spins along c": {"Ni": 0.018, "Rh": 0.006, "Ir": 0.012}, "spins along a": {"Ni": 0.0, "Rh": 0.009, "Ir": 0.01}}}, "ground_state": {"method": "r²SCAN", "program": "dft", "energy_above_hull_meV_per_atom": 20, "magnetic_order": "antiferromagnetic", "kind_of_order_is_decided_in_this_method": false}, "notes_on_the_results": {"notes": ["In the calculated order, spins are parallel out to 3.79 Å, and opposed in all of the Ni–Ni pairs at 6.00 Å and in none at 7.57 Å. The real crystal's pattern can be another.", "Spin–orbit coupling is added to the collinear state by second variation. In r²SCAN the spin moments within atomic spheres are Ni ±0.44, Rh ±0.06, Ir ±0.07 μB.", "The spins lie in the plane at right angles to c. Along c they cost 0.71 meV per magnetic atom more, so K = −0.93 MJ/m³, to within about 0.10 from the k-points and how they are summed.", "In meV per magnetic atom, the energy along a less that along c is made of −0.55 from spin–orbit coupling in second variation with smearing, −0.16 from removing the smearing and +0.00 from the dipolar fields between the atoms (without a sample's shape). Half the change in each element's spin–orbit energy is Ni +0.03, Rh +0.09, Ir −0.56. That splits what two elements cause together equally between them, and would add up to the first part if second order were exact.", "Orbital moments are means over a site's atoms, projected on orthogonalised (Löwdin) atomic orbitals, in second variation, and positive where parallel to the atom's spin.", "The dipolar part is summed over the spin density of the run without spin–orbit coupling. It leaves out each atom's field on itself, taking an atom to be all the points that lie nearest to it.", "In its projected form, r²SCAN sees the spin density only along the direction that is being tested, so a tilt of the spins away from that direction has no exchange field.", "The finest k-mesh has 6,750 points. The directions' energies are summed on it by tetrahedra, which have no smearing but converge more slowly with the k-mesh. The density, the spin and orbital moments and the elements' shares have a Gaussian smearing of 0.1 eV. The PAW data and the cutoff, of 627 eV, are the defaults of the DFT code.", "The remaining notes are on the crystal's structure and ground state.", "The magnetic order is undecided, since the lowest states are too close to rank with confidence. DFT often gives a metal weak moments that the real one lacks, so this one's may not be real."]}, "run_times": {"this_property": ["r²SCAN single point (18 atoms, 250 k-points, spin-polarised): 34 s on 8 vCPUs (Intel Xeon).", "NumPy and SciPy, dipolar sum over the spin density: 9 s on 8 vCPUs (Intel Xeon).", "r²SCAN single point with force-theorem magnetic anisotropy, continued from the converged state, 2 runs (18 atoms, 250 k-points, spin-polarised): 9.7 min (2,000-point k-mesh for the non-self-consistent bands) and 25 min (6,750-point k-mesh for the non-self-consistent bands) on 8 vCPUs (Intel Xeon).", "Together these used 4.7 vCPU-hours."]}}